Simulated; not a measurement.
{"step": "Si–Si + H₂ → Si–H + H–Si", "site": "a vacancy of O", "place": "0.7 Å into the amorphous SiO₂ from interface 1, the upper (001) face of Si₀.₇₅Ge₀.₂₅ under SiO₂", "stack": "HfO₂/SiO₂ on Si₀.₇₅Ge₀.₂₅(001)", "series": ["the reactions of one O vacancy (at O100, a vacancy of O) in a stack of HfO₂/SiO₂ on Si₀.₇₅Ge₀.₂₅(001), by the reagent", "the step Si–Si + H₂ → Si–H + H–Si, at the O vacancy of amorphous SiO₂ in a stack of HfO₂/SiO₂ on Si₀.₇₅Ge₀.₂₅(001), by its depth at interface 1, the upper (001) face of Si₀.₇₅Ge₀.₂₅ under SiO₂"], "model": "The clean cell has 289 atoms and is 10.9 × 10.9 Å in the plane. It repeats 16 Å of Si₀.₇₅Ge₀.₂₅, 6 Å of amorphous SiO₂, 10 Å of amorphous HfO₂ and 6 Å of amorphous SiO₂, with no vacuum. The cell is a periodic stack of 16 Å of Si₀.₇₅Ge₀.₂₅(001), at Si's r²SCAN lattice in the plane, and 10 Å of amorphous HfO₂, of about 9.5 g/cm³, with 6 Å of amorphous SiO₂ between them on each side. The alloy is ordered, and its outermost plane on each face is all Si. The channel's two faces have 24 Si–O and 4 Si–H bonds, and 2 Si–Si between their own atoms. The film has just enough oxygen to close every shell. The learned potentials NEP89 and PET-MAD melted the film and cooled it over about 160 ps, with restraints that kept the faces' chosen bonds, the layers and a small dipole, and kept it from crystallising. It was chosen from several such quenches for a clean gap and a weak field in the channel, in r²SCAN, as HfO₂/SiO₂ on Si(001), whose elements were then changed. r²SCAN made and undid 12 defects in it, to let it settle, and relaxed its atoms and its period. A real interface has many local structures, and this is only one model.", "method": "Plane-wave PAW DFT in our DFT code, with waves that fade out about a cutoff of 510 eV and end at 561, the one k-point (¼, ¼, ¼) and 0.01 eV of Gaussian smearing. A model of springs sketched routes for this step, with its possible partners and the sides from which they meet. A learned potential followed those, and proposed 3 routes. The meta-GGA r²SCAN took a single point at each one's top, and relaxed the ends of the lowest 2, with all atoms free in a fixed lattice. It ran a climbing-image nudged elastic band of five inner images on 1 of them. The screened hybrid HSE06 then relaxed that route's ends and band again. The values in the double range-separated hybrid HISS are single points on HSE06's structures. The values in r²SCAN+rVV10 and the GGA RPBE are single points on r²SCAN's structures. The periodic images of each stage's fitted dipole are removed by this study's own model of layered dielectrics. Every functional's start, top and end were solved with a search for lower electronic states. This is one step at one site of one model, and another mechanism can be lower. The energies have no vibrations, tunnelling or temperature.", "known_errors": "Against 10 measured activation energies of H₂'s reaction with dangling bonds and of the H's loss, with zero-point terms, HSE06 was 0.35 eV off on average (16% of their size). That missed our marks, but beat predicting no change between like cases. The others' mean misses were: HISS 0.36 eV (17%), r²SCAN 0.39 eV (18%). At the Si and Ge of a channel, its barriers counted from H₂ in the gas were on average 0.33 eV too low (21%), and its energies to free an H atom 0.48 eV too high (18%). Some of the measured barriers count from H₂ dissolved in the oxide, which could move that first error by 0.1 eV (6%) either way. Those are all in Si, SiGe, SiC or SiO₂, and no other material's, passivant's or step's energy was checked. In 162 cases drawn at random, a wider search from another seed found a top over 0.1 eV lower in r²SCAN for 11, by up to 1.05 eV (65% of its barrier). In 124 cases, VASP's r²SCAN barrier on the same structures differed by 0.01 eV on average (0.9%). A site alone was relaxed once from the clean stack's structure, with no search for lower forms. ", "notes": ["In r²SCAN another route's start, with the reactants placed otherwise, lies 0.41 eV under this one's, so the barrier from there is that much higher."], "conventions": "The reaction energy is the end's less the start's. Each is this route's own local minimum, with the reactants or the products side by side, and their lowest form can lie well under it. Atoms keep their numbers in the clean stack, but for added ones and the site's own H, which follow those, and z runs across the layers. Each near atom is given in one periodic image, so a bond may cross the cell's edge. An IAO charge is an atom's charge in our DFT code's intrinsic atomic orbitals.", "bonds_in_HSE06": {"broken": ["Si89–Si275", "H290–H291"], "formed": ["Si89–H290", "Si275–H291"]}, "barrier_eV": {"HSE06": 1.19, "HISS": 1.32, "r²SCAN": 1.12, "r²SCAN+rVV10": 1.12, "RPBE": 1.08}, "reverse_barrier_eV": {"HSE06": 2.41, "HISS": 2.67, "r²SCAN": 2.35, "r²SCAN+rVV10": 2.33, "RPBE": 2.23}, "reaction_energy_eV": {"HSE06": -1.21, "HISS": -1.35, "r²SCAN": -1.23, "r²SCAN+rVV10": -1.22, "RPBE": -1.15}, "eV over the neutral site alone and H₂ in the gas": {"start": {"HSE06": 0.47, "HISS": 0.45, "r²SCAN": 0.48, "r²SCAN+rVV10": 0.38, "RPBE": 0.78}, "top": {"HSE06": 1.66, "HISS": 1.77, "r²SCAN": 1.59, "r²SCAN+rVV10": 1.5, "RPBE": 1.86}, "end": {"HSE06": -0.75, "HISS": -0.9, "r²SCAN": -0.76, "r²SCAN+rVV10": -0.83, "RPBE": -0.37}}, "agreement_of_the_functionals": {"spread_of_the_barrier": "0.24 eV, or 20% of HSE06's barrier", "all_give_the_reaction_energy_one_sign": true}, "paths": {"HSE06": {"distance_along_it_angstrom": [0.0, 0.83, 1.36, 2.33, 3.44, 4.59, 5.26], "uncorrected_energy_eV": [0.0, 0.05, 0.11, 1.19, -0.63, -1.17, -1.21], "lengths_angstrom": {"Si89–Si275": [2.47, 2.48, 2.5, 2.79, 3.36, 3.64, 3.67], "Si89–H290": [2.22, 2.31, 2.18, 1.73, 1.51, 1.48, 1.48], "Si275–H291": [3.12, 2.75, 2.55, 1.94, 1.46, 1.45, 1.45], "H290–H291": [0.76, 0.76, 0.76, 1.1, 1.79, 1.88, 1.92]}}, "r²SCAN": {"distance_along_it_angstrom": [0.0, 0.89, 1.3, 2.34, 3.32, 4.4, 5.27], "uncorrected_energy_eV": [0.0, 0.04, 0.07, 1.12, -0.51, -1.14, -1.23], "lengths_angstrom": {"Si89–Si275": [2.48, 2.49, 2.51, 2.8, 3.28, 3.61, 3.68], "Si89–H290": [2.22, 2.31, 2.24, 1.73, 1.52, 1.49, 1.48], "Si275–H291": [3.11, 2.75, 2.62, 1.95, 1.47, 1.45, 1.45], "H290–H291": [0.76, 0.75, 0.76, 1.1, 1.76, 1.88, 1.93]}}}, "hydrogen's_vibrations_in_r²SCAN": {"moving_atoms_with_all_others_held": ["H290", "H291"], "harmonic_modes_per_cm": {"start": [256, 399, 447, 603, 664, 4036], "top": ["1209i", 515, 867, 923, 1394, 1797], "end": [648, 757, 815, 878, 2157, 2401], "H₂ in the gas": [4437]}, "zero_point_energy_to_add_eV": {"barrier": {"H": -0.056, "D": -0.04}, "top_over_H₂_in_the_gas": {"H": 0.07, "D": 0.05}, "reverse_barrier": {"H": -0.134, "D": -0.095}, "reaction_energy": {"H": 0.078, "D": 0.055}}}, "rates": {"about": "Estimates as (kT/h) exp(−barrier/kT), with any zero-point term above, and with no entropy or tunnelling. They are for atoms that already lie as at that end, so the supply of a reactant isn't in them. A barrier under 0.15 eV has none, nor has a path with no top between its ends, or an end that is held or that lies over a dip. The isotope ratio is from the harmonic partition functions of the modes above. An error of 0.1 eV is a factor of 18 at 125 °C, and of 6 at 400 °C.", "forward at 125 °C": {"log10_per_second": {"HSE06": -1.4, "HISS": -3.1, "r²SCAN": -0.5, "r²SCAN+rVV10": -0.5, "RPBE": 0.0}, "spread_in_decades": 3.1, "rate_over_that_with_D_for_every_moving_H": 2.6}, "forward at 400 °C": {"log10_per_second": {"HSE06": 4.7, "HISS": 3.7, "r²SCAN": 5.2, "r²SCAN+rVV10": 5.2, "RPBE": 5.5}, "spread_in_decades": 1.8, "rate_over_that_with_D_for_every_moving_H": 2.2}, "reverse at 125 °C": {"log10_per_second": {"HSE06": -15.9, "HISS": -19.2, "r²SCAN": -15.1, "r²SCAN+rVV10": -14.9, "RPBE": -13.6}, "spread_in_decades": 5.6, "rate_over_that_with_D_for_every_moving_H": 3.3}, "reverse at 400 °C": {"log10_per_second": {"HSE06": -3.9, "HISS": -5.8, "r²SCAN": -3.4, "r²SCAN+rVV10": -3.3, "RPBE": -2.5}, "spread_in_decades": 3.3, "rate_over_that_with_D_for_every_moving_H": 2.1}}, "electrons_in_HSE06": {"gap of Si₀.₇₅Ge₀.₂₅, eV": 0.91, "start": {"iao_charges": {"H290": 0.04, "H291": 0.01, "Si275": 1.45, "Si89": 0.44}}, "top": {"iao_charges": {"H290": -0.15, "H291": 0.04, "Si275": 1.44, "Si89": 0.63}}, "end": {"iao_charges": {"H290": -0.11, "H291": -0.22, "Si275": 1.6, "Si89": 0.66}}}, "ends_in_HSE06": {"start": [{"atom": "H290", "bonds_angstrom": {"H291": 0.763}}, {"atom": "H291", "bonds_angstrom": {"H290": 0.763}}, {"atom": "Si275", "bonds_angstrom": {"O205": 1.628, "O214": 1.629, "O103": 1.651, "Si89": 2.472}, "bond_angles_degrees": [100.0, 106.4, 106.6, 108.7, 113.7, 120.5]}, {"atom": "Si89", "bonds_angstrom": {"O98": 1.648, "Si83": 2.365, "Si86": 2.441, "Si275": 2.472}, "bond_angles_degrees": [95.4, 97.2, 100.3, 100.4, 108.3, 151.4]}], "end": [{"atom": "H290", "bonds_angstrom": {"Si89": 1.483}}, {"atom": "H291", "bonds_angstrom": {"Si275": 1.449}}, {"atom": "Si275", "bonds_angstrom": {"H291": 1.449, "O205": 1.624, "O214": 1.628, "O103": 1.636}, "bond_angles_degrees": [105.0, 108.4, 108.7, 111.1, 111.7, 111.7]}, {"atom": "Si89", "bonds_angstrom": {"H290": 1.483, "O98": 1.656, "Si86": 2.293, "Si83": 2.334}, "bond_angles_degrees": [102.7, 104.8, 107.5, 112.2, 113.9, 115.8]}]}, "near_atoms_in_HSE06_angstrom": {"start": {"H291": [-0.63, -0.66, -1.19], "H290": [-1.03, -0.17, -0.77], "Si89": [0.76, 1.14, -0.79], "Si275": [1.39, -0.27, 1.14], "O205": [0.31, -1.29, 1.81], "O107": [-2.02, -1.79, 0.8], "O98": [1.8, 2.39, -0.48], "O103": [2.61, -1.16, 0.46], "Si83": [1.75, -0.26, -2.42], "Si175": [-1.0, -2.22, 1.99], "O214": [2.05, 0.57, 2.37], "Si96": [-2.56, -2.06, -0.73], "Si86": [-0.91, 2.29, -2.15], "Si92": [3.41, -1.1, -1.01], "Si88": [-1.03, -3.03, -2.26], "Si75": [0.35, -1.69, -3.64], "H102": [0.92, -4.02, -0.02], "O105": [-2.57, 3.27, 0.37], "Ge87": [-3.74, -0.37, -2.01], "Si78": [-2.37, 0.99, -3.48], "Si254": [2.17, 1.87, 3.32], "O156": [0.66, 2.36, 3.71], "Si90": [2.8, 3.54, -1.05], "Si94": [-2.02, 3.98, -0.99], "O120": [2.81, 3.06, 2.47], "Ge74": [3.07, 1.14, -3.79], "Si72": [-1.05, -0.33, -4.96], "Ge73": [0.3, 3.64, -3.74]}, "top, those over 0.1 Å from the start": {"H291": [0.0, 0.0, 0.0], "H290": [-0.6, -0.1, -0.92], "Si89": [0.64, 1.1, -1.01], "Si275": [1.47, -0.36, 1.22], "O205": [0.43, -1.41, 1.93], "O107": [-1.89, -1.74, 0.8], "O98": [1.67, 2.3, -0.5], "Si86": [-0.95, 2.37, -2.24], "Si90": [2.72, 3.46, -1.03]}, "end, those over 0.1 Å from the start": {"H291": [1.09, 0.45, 0.81], "H290": [-0.53, 0.79, -0.17], "Si89": [0.37, 1.35, -1.21], "Si275": [1.74, -0.6, 1.58], "O205": [0.6, -1.64, 2.08], "O107": [-1.73, -1.8, 0.78], "O98": [1.47, 2.41, -0.58], "O103": [2.85, -1.34, 0.64], "Si83": [1.66, -0.26, -2.32], "Si175": [-0.85, -2.37, 2.03], "O214": [2.43, 0.18, 2.83], "Si96": [-2.48, -2.01, -0.68], "Si86": [-1.08, 2.54, -2.53], "O105": [-2.52, 3.21, 0.28], "Si78": [-2.5, 1.05, -3.59], "Si254": [2.36, 1.68, 3.46], "O156": [0.81, 2.11, 3.76], "Si90": [2.63, 3.46, -1.09], "Si94": [-2.08, 4.04, -1.06], "O120": [2.85, 2.79, 2.4], "Ge73": [0.29, 3.84, -3.93]}}, "run_times": ["r²SCAN relaxation in our DFT code (289 atoms): 197 s on 16 vCPUs (AMD EPYC).", "r²SCAN single point with a search for lower states in our DFT code, 5 runs (288 to 290 atoms): 242 to 889 s each on 32 vCPUs (AMD EPYC, Intel Xeon).", "sketches of the reaction's routes from a model of springs: 3 s on 2 vCPUs (AMD EPYC).", "searches for saddles and their ends with a learned potential, and not DFT (290 atoms): 50 s on one shared H100.", "r²SCAN single point in our DFT code, 3 runs (290 atoms): 127 to 543 s each on 16 vCPUs (Intel Xeon, Intel Xeon 6975P-C).", "r²SCAN relaxation of a reaction's end in our DFT code, 5 runs (288 to 290 atoms): 191 to 804 s each on 16 vCPUs (AMD EPYC, Intel Xeon).", "r²SCAN elastic band in our DFT code (290 atoms): 74 s on one H100.", "HSE06 relaxation in our DFT code (289 atoms): 642 s on 32 vCPUs (AMD EPYC).", "HSE06 single point with a search for lower states in our DFT code (289 atoms): 87 s on one H200.", "HSE06 relaxation of a reaction's end in our DFT code, 2 runs (290 atoms): 21 to 23 s each on one H100.", "HSE06 elastic band in our DFT code (290 atoms): 215 s on one H100.", "HSE06 single point with a search for lower states in our DFT code, 2 runs (290 atoms): 2,207 to 2,629 s each on 60 vCPUs (AMD EPYC, Intel Xeon).", "HSE06 single point with a search for lower states in our DFT code, 2 runs (288 to 290 atoms): 80 to 92 s each on one H100.", "HSE06 relaxation of a reaction's end in our DFT code (288 atoms): 1,288 s on 32 vCPUs (Intel Xeon).", "HISS single point with a search for lower states in our DFT code, 2 runs (290 atoms): 1,429 to 1,474 s each on 60 vCPUs (AMD EPYC).", "HISS single point with a search for lower states in our DFT code, 3 runs (288 to 290 atoms): 105 to 117 s each on one H100.", "RPBE single point with a search for lower states in our DFT code, 5 runs (288 to 290 atoms): 91 to 382 s each on 32 vCPUs (AMD EPYC, Intel Xeon).", "r²SCAN+rVV10 single point with a search for lower states in our DFT code, 5 runs (288 to 290 atoms): 119 to 952 s each on 32 vCPUs (AMD EPYC, AMD EPYC 9755, Intel Xeon).", "r²SCAN displacements of hydrogen in our DFT code, 3 runs (290 atoms): 655 to 2,346 s each on 16 vCPUs (AMD EPYC, Intel Xeon)."]}